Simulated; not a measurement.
{"material": "amorphous SiO₂/largely crystalline HfO₂ with an oxide layer of Ba", "family": "dipole layers between amorphous silica and largely crystalline hafnia", "design": {"dopant": "Ba", "codopant": null, "share": 50}, "added_cations_1e14_per_cm2": {"Ba": 7.26}, "method": "Learned potentials made this structure. NEP89 quenched the two films, and PET-MAD relaxed them, and then, with every mass set to 25 u, melted the middle of the stack at 5000 K, held it at 3200 K for 4.5 ps, cooled it to 1400 K in 9 ps and then to 100 K, and relaxed it. r²SCAN at 500 eV (PAW, Γ point, dipole correction) then relaxed it for up to 12 steps, towards 0.12 eV/Å. Atoms tagged 0 stayed where the potentials put them, and those tagged 2 moved as one body. The undoped stacks' and crystalline oxides' values were calculated beforehand in the DFT code, with the same PAW files. A threshold shift is the vacuum step of a blank, which is the same stack with a layer of HfO₂, less this stack's.", "check_against_measurements": "This method missed its check: for six elements, differences between mean shifts were 0.32 V off, where 0.25 was allowed and predicting no change gives 0.44. That supports a large change's direction, and not its size. The other quantities are unchecked. No measured shift was compared for Ba.", "limits": "There is no silicon channel, gate metal or fixed charge, and the layer was put at the interface by hand. The potentials have no explicit long-range electrostatics. PET-MAD's energies favour large dipoles more than r²SCAN's do, so it probably exaggerates differences between layers. The slab's free faces can set its gap. The melt's height is fixed by an assumed volume for each oxide, which the added thickness mostly repeats.", "note": "This is one small glass. Its step scatters from glass to glass by 0.6 to 1.2 V, depending on the layer, so only the mean of many is a prediction. A state's shares are as the DFT code divides it among the atoms, and another division would give other shares.", "zero_of_the_shifts": "The blank only adds HfO₂ to HfO₂, which should shift nothing, yet its vacuum step lies 0.26 ± 0.05 V from that of the stack with no layer, for an unknown cause. So the zero of these shifts is unsure by about that much, and those from the blank were mostly more negative than the measured ones.", "threshold_shift_of_all_cells_V": {"mean": -1.329, "standard_error": 0.079, "cells": 126, "mean_from_the_stack_with_no_layer": -1.066}, "r2SCAN": {"vacuum_step_hafnia_less_silica_eV": 1.331, "slab_gap_eV": 2.62, "highest_filled_state_shares": {"O": 0.95, "Si": 0.0, "Hf": 0.05, "Ba": 0.0}, "lowest_empty_state_shares": {"O": 0.66, "Si": 0.32, "Hf": 0.0, "Ba": 0.02}, "threshold_shift_V": -2.127, "largest_force_left_eV_per_angstrom": 0.02, "dopants": {"Ba": {"effective_coordination_number": 5.31, "oxygen_bond_angstrom": 2.681, "share_of_its_oxygens_on_Si": 0.59, "share_of_its_oxygens_on_Hf": 0.48}}, "Si_O_Si_bridges": 42, "oxygens_on_one_Si": 11, "O_O_bonds": 0}, "structure_from_the_learned_potentials": {"cell_angstrom": [10.5, 10.5, 30.0], "elements": "O Si O O Si O O O Si O O O Si Si O O Si O O Si Si Si O O O O O O O Si Si O O Si O Si Si O Si O O O O O O O Si O O Si O Si O Si O Si O O O Si O O O Si O O Si Si O O O O O O Hf O O Hf O Hf O Hf O O Hf O O O O O O Hf O O Hf Hf O O Hf O Hf O O O O O O Hf Hf Hf O Hf O Hf Hf O Hf O O O O Hf O O O Hf Hf O O Hf O O O Hf O O Hf O O O Hf O O O Ba O Ba Ba O O Ba O O Ba O Ba Ba Ba O O", "tags": "1110100111100111100000000110110111001101000010001111101001101001000010112221222212112121221121211111221121111122211211221122122112221211122212211111111111111111", "positions_angstrom": [[0.312, 6.681, 13.553], [9.989, 10.255, 13.987], [6.04, 6.227, 9.335], [5.727, 4.44, 7.52], [2.909, 8.268, 11.122], [9.86, 3.636, 6.121], [4.069, 10.345, 7.859], [6.488, 9.944, 12.208], [0.537, 1.805, 12.124], [6.694, 3.691, 9.718], [6.318, 8.473, 14.592], [3.89, 1.062, 5.517], [5.192, 7.603, 6.305], [6.026, 0.744, 11.338], [0.242, 3.155, 12.888], [3.25, 5.724, 9.314], [1.682, 6.246, 9.477], [2.062, 2.992, 5.87], [9.553, 6.292, 6.279], [6.739, 4.906, 8.678], [4.602, 10.347, 6.314], [10.162, 10.208, 6.747], [0.714, 2.523, 8.057], [4.682, 3.587, 5.433], [3.867, 2.398, 7.775], [10.006, 0.684, 15.273], [2.148, 1.59, 12.46], [0.279, 1.008, 5.949], [8.86, 2.221, 9.343], [8.846, 8.991, 9.377], [3.622, 2.554, 6.156], [0.907, 5.379, 10.538], [4.669, 1.307, 12.077], [6.982, 9.727, 13.841], [6.201, 0.14, 6.482], [4.479, 6.776, 9.149], [1.425, 7.795, 13.782], [0.529, 1.568, 10.505], [4.22, 1.172, 8.801], [3.103, 1.423, 9.946], [7.399, 4.626, 5.545], [4.439, 8.884, 5.607], [8.222, 4.952, 7.992], [5.248, 6.187, 5.51], [5.564, 0.791, 9.725], [1.017, 6.368, 7.986], [5.783, 4.693, 5.928], [9.318, 7.638, 8.614], [2.241, 7.553, 15.174], [2.024, 6.276, 16.279], [2.975, 9.825, 11.424], [3.22, 0.904, 11.478], [10.015, 0.675, 12.642], [8.778, 4.847, 6.445], [6.833, 0.593, 14.653], [7.301, 9.563, 6.984], [8.658, 9.953, 6.206], [0.585, 6.498, 17.012], [2.577, 7.592, 12.577], [10.303, 7.266, 7.37], [7.251, 1.793, 11.43], [10.142, 0.188, 8.301], [4.367, 7.405, 7.675], [7.929, 2.963, 10.495], [7.586, 9.566, 8.587], [0.325, 8.695, 6.716], [10.347, 1.604, 9.068], [0.586, 2.57, 6.441], [8.552, 4.011, 11.486], [6.732, 8.081, 6.582], [9.091, 9.029, 10.873], [1.764, 7.814, 10.053], [8.822, 9.39, 22.553], [5.322, 6.667, 22.752], [1.823, 8.141, 24.138], [7.245, 5.927, 17.111], [3.564, 1.745, 24.562], [0.069, 0.305, 23.032], [5.316, 4.138, 22.555], [0.069, 5.554, 23.039], [9.09, 10.388, 18.82], [5.325, 8.14, 24.142], [5.283, 5.136, 18.949], [3.735, 1.876, 17.12], [7.07, 0.303, 23.039], [7.064, 8.015, 20.534], [7.068, 1.743, 24.567], [7.103, 5.314, 20.891], [0.072, 9.436, 24.505], [1.82, 6.666, 22.75], [8.838, 7.661, 18.725], [8.789, 3.827, 20.452], [1.819, 1.417, 22.746], [9.291, 2.624, 18.274], [8.816, 2.89, 24.143], [1.86, 9.154, 20.456], [3.524, 0.07, 20.884], [6.972, 3.1, 16.363], [8.37, 4.176, 17.163], [5.339, 7.713, 18.744], [1.817, 2.889, 24.139], [7.076, 9.436, 24.515], [1.873, 5.208, 18.974], [3.402, 6.499, 17.15], [3.572, 6.997, 24.562], [1.623, 2.486, 18.841], [7.053, 2.878, 20.0], [5.421, 3.906, 20.5], [0.026, 1.238, 19.311], [3.582, 6.558, 19.287], [0.069, 1.742, 24.563], [3.57, 5.554, 23.037], [8.821, 6.667, 22.751], [3.382, 1.206, 18.919], [1.813, 3.868, 20.4], [8.819, 1.42, 22.75], [0.167, 6.59, 19.188], [0.041, 8.043, 20.627], [3.574, 9.439, 24.513], [0.074, 6.994, 24.566], [10.461, 2.72, 20.733], [8.77, 9.165, 20.379], [5.328, 9.387, 22.557], [5.32, 1.416, 22.753], [8.91, 5.167, 18.971], [8.823, 8.14, 24.14], [7.07, 5.552, 23.04], [0.124, 5.282, 20.872], [3.556, 5.25, 20.935], [3.57, 0.303, 23.036], [7.06, 4.185, 24.516], [1.826, 9.388, 22.552], [1.708, 10.475, 18.858], [5.316, 2.891, 24.141], [7.056, 10.468, 20.909], [0.094, 0.043, 20.954], [5.368, 9.272, 20.377], [8.811, 4.139, 22.558], [7.074, 6.993, 24.567], [1.817, 4.138, 22.556], [7.061, 6.539, 19.111], [0.062, 4.185, 24.512], [3.565, 4.188, 24.513], [2.246, 4.89, 15.45], [4.714, 4.177, 16.571], [1.893, 7.735, 18.995], [8.241, 2.694, 13.954], [7.149, 0.893, 17.516], [4.995, 10.395, 18.698], [8.646, 9.308, 13.834], [4.52, 8.776, 16.405], [9.493, 4.312, 15.65], [3.668, 8.043, 20.695], [2.128, 4.701, 12.766], [3.778, 2.783, 20.166], [9.268, 6.415, 11.568], [1.048, 2.668, 16.202], [8.905, 7.42, 15.864], [0.806, 9.28, 13.862], [4.308, 7.795, 10.42]]}, "structure_after_r2SCAN": {"cell_angstrom": [10.5, 10.5, 30.0], "elements": "O Si O O Si O O O Si O O O Si Si O O Si O O Si Si Si O O O O O O O Si Si O O Si O Si Si O Si O O O O O O O Si O O Si O Si O Si O Si O O O Si O O O Si O O Si Si O O O O O O Hf O O Hf O Hf O Hf O O Hf O O O O O O Hf O O Hf Hf O O Hf O Hf O O O O O O Hf Hf Hf O Hf O Hf Hf O Hf O O O O Hf O O O Hf Hf O O Hf O O O Hf O O Hf O O O Hf O O O Ba O Ba Ba O O Ba O O Ba O Ba Ba Ba O O", "tags": "1110100111100111100000000110110111001101000010001111101001101001000010112221222212112121221121211111221121111122211211221122122112221211122212211111111111111111", "positions_angstrom": [[0.423, 6.57, 13.54], [10.064, 10.084, 13.917], [6.036, 6.22, 9.321], [5.727, 4.44, 7.52], [2.945, 8.272, 11.08], [9.86, 3.636, 6.121], [4.069, 10.345, 7.859], [6.592, 9.838, 12.017], [0.592, 1.702, 12.074], [6.683, 3.666, 9.686], [6.43, 8.124, 14.207], [3.89, 1.062, 5.517], [5.192, 7.603, 6.305], [6.094, 0.684, 11.27], [0.199, 3.064, 12.742], [3.236, 5.742, 9.333], [1.664, 6.289, 9.488], [2.062, 2.992, 5.87], [9.553, 6.292, 6.279], [6.739, 4.906, 8.678], [4.602, 10.347, 6.314], [10.162, 10.208, 6.747], [0.714, 2.523, 8.057], [4.682, 3.587, 5.433], [3.867, 2.398, 7.775], [10.002, 0.531, 15.182], [2.209, 1.582, 12.451], [0.279, 1.008, 5.949], [8.889, 2.259, 9.348], [8.851, 8.987, 9.374], [3.622, 2.554, 6.156], [0.838, 5.478, 10.543], [4.756, 1.224, 12.065], [7.082, 9.47, 13.648], [6.201, 0.14, 6.482], [4.479, 6.776, 9.149], [1.547, 7.679, 13.746], [0.589, 1.468, 10.456], [4.22, 1.172, 8.801], [3.148, 1.436, 9.97], [7.399, 4.626, 5.545], [4.439, 8.884, 5.607], [8.222, 4.952, 7.992], [5.248, 6.187, 5.51], [5.591, 0.799, 9.669], [1.017, 6.368, 7.986], [5.783, 4.693, 5.928], [9.318, 7.638, 8.614], [2.444, 7.377, 15.062], [2.267, 6.058, 16.125], [2.993, 9.818, 11.421], [3.288, 0.882, 11.492], [10.158, 0.503, 12.576], [8.778, 4.847, 6.445], [6.875, 0.268, 14.542], [7.301, 9.563, 6.984], [8.658, 9.953, 6.206], [0.827, 6.247, 16.847], [2.632, 7.522, 12.484], [10.303, 7.266, 7.37], [7.294, 1.761, 11.378], [10.142, 0.188, 8.301], [4.367, 7.405, 7.675], [7.928, 2.987, 10.491], [7.586, 9.566, 8.587], [0.325, 8.695, 6.716], [10.347, 1.604, 9.068], [0.586, 2.57, 6.441], [8.49, 4.072, 11.472], [6.732, 8.081, 6.582], [9.173, 9.048, 10.851], [1.816, 7.872, 9.978], [9.079, 9.076, 22.349], [5.579, 6.353, 22.548], [2.08, 7.827, 23.934], [7.476, 5.666, 16.927], [3.821, 1.431, 24.358], [0.326, -0.009, 22.828], [5.572, 3.824, 22.351], [0.326, 5.24, 22.835], [9.354, 10.089, 18.623], [5.582, 7.826, 23.938], [5.535, 4.862, 18.755], [3.879, 1.542, 16.861], [7.327, -0.011, 22.835], [7.316, 7.707, 20.362], [7.325, 1.429, 24.363], [7.356, 5.001, 20.692], [0.329, 9.122, 24.301], [2.077, 6.352, 22.546], [9.082, 7.379, 18.533], [9.053, 3.542, 20.269], [2.076, 1.103, 22.542], [9.59, 2.351, 18.019], [9.073, 2.576, 23.939], [2.111, 8.861, 20.264], [3.766, -0.226, 20.659], [7.166, 2.841, 16.22], [8.585, 3.912, 17.004], [5.597, 7.441, 18.556], [2.074, 2.575, 23.935], [7.332, 9.122, 24.311], [2.138, 4.902, 18.757], [3.659, 6.256, 16.957], [3.829, 6.683, 24.358], [1.872, 2.19, 18.662], [7.319, 2.605, 19.725], [5.679, 3.614, 20.302], [0.279, 0.933, 19.119], [3.844, 6.276, 19.108], [0.326, 1.428, 24.359], [3.827, 5.24, 22.833], [9.078, 6.353, 22.547], [3.607, 0.897, 18.692], [2.072, 3.576, 20.2], [9.076, 1.106, 22.546], [0.418, 6.298, 19.017], [0.287, 7.732, 20.441], [3.831, 9.125, 24.309], [0.33, 6.68, 24.362], [10.697, 2.41, 20.533], [9.022, 8.862, 20.19], [5.584, 9.073, 22.353], [5.577, 1.102, 22.549], [9.164, 4.891, 18.782], [9.08, 7.826, 23.936], [7.326, 5.238, 22.836], [0.387, 4.963, 20.659], [3.81, 4.93, 20.724], [3.826, -0.011, 22.832], [7.317, 3.871, 24.312], [2.083, 9.074, 22.348], [1.942, 10.169, 18.643], [5.573, 2.577, 23.937], [7.305, 10.176, 20.66], [0.353, -0.268, 20.746], [5.613, 8.974, 20.178], [9.068, 3.825, 22.354], [7.331, 6.679, 24.363], [2.074, 3.824, 22.352], [7.3, 6.25, 18.947], [0.319, 3.871, 24.308], [3.822, 3.874, 24.309], [2.457, 4.688, 15.26], [4.887, 3.866, 16.436], [2.148, 7.436, 18.823], [8.301, 2.46, 13.911], [7.393, 0.676, 17.516], [5.213, 10.089, 18.473], [8.765, 9.101, 13.662], [4.77, 8.573, 16.224], [9.666, 4.11, 15.474], [3.926, 7.738, 20.513], [2.11, 4.616, 12.691], [4.076, 2.488, 19.882], [9.188, 6.468, 11.738], [1.24, 2.452, 16.093], [9.145, 7.178, 15.818], [0.921, 9.156, 13.876], [4.354, 7.828, 10.384]]}, "run_times": ["melt and quench of 2 cells with the learned potential PET-MAD, 64 runs (160 atoms): 2,282 to 7,462 s each on 4 vCPUs (AMD EPYC, Intel Xeon).", "r²SCAN relaxation, 126 runs (160 atoms): 100 to 864 s each on 16 vCPUs (AMD EPYC, Intel Xeon).", "HSE06 single point, 4 runs (160 atoms): 441 to 710 s each on 16 vCPUs (AMD EPYC, Intel Xeon)."]}